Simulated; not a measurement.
{"formula": "ScZrTe3", "space_group": "C2/m", "property": "electric field gradients and quadrupole couplings", "method": {"name": "r²SCAN+rVV10", "program": "dft", "known_error": "In our tests on 74 crystals, 83 quadrupole couplings of various elements lay typically 10% from the measured ones, and within 25% four times in five, though small ones can be far off."}, "notes": ["The gradients are for atoms at rest. Vzz is the tensor's principal value of largest size. A coupling is the size of eQVzz/h, for the isotope's tabulated quadrupole moment Q (Stone, IAEA, INDC(NDS)-0833, 2021). A site's number counts its element's sites in the structure's order.", "Spin–orbit coupling is left out, which can move the gradients at and beside Te. In our tests it moved some heavy elements' by next to nothing, and Bi's in Bi₂Se₃ by over half."], "caution": "Some of these results are doubtful; see the notes after them.", "structure": {"cell": {"a": 7.049, "b": 12.272, "c": 7.079, "beta": 110.31}, "sites": [["Sc", "4g", 0, 0.1696, 0], ["Zr", "4h", 0, 0.3337, 0.5], ["Te", "4i", 0.2469, 0, 0.2483], ["Te", "8j", 0.249, 0.1594, 0.7496]], "relaxed_in": "r²SCAN+rVV10", "starting_structure": "a calculated one from the Alexandria database"}, "values": {"sites": {"Sc": {"Vzz_1e21_V_per_m2": -1.02, "asymmetry": 0.83, "Vzz_axis": "along b", "isotope": "45Sc", "quadrupole_coupling_size_MHz": 5.44, "highest_NQR_line_MHz": 1.08}, "Zr": {"Vzz_1e21_V_per_m2": 1.96, "asymmetry": 0.68, "isotope": "91Zr", "quadrupole_coupling_size_MHz": 8.32, "highest_NQR_line_MHz": 2.32}, "Te1": {"Vzz_1e21_V_per_m2": -9.49, "asymmetry": 0.03}, "Te2": {"Vzz_1e21_V_per_m2": -3.05, "asymmetry": 0.61}}}, "ground_state": {"method": "r²SCAN+rVV10", "program": "dft", "energy_above_hull_meV_per_atom": 76, "magnetic_order": "none"}, "notes_on_the_results": {"notes": ["At Zr, Te1 and Te2, a coarser mesh of k-points may change the gradient by up to a quarter, or by 0.04 × 10²¹ V/m² where it is small.", "Where the asymmetry is near 1, Vzz's sign and axis say little."]}, "run_times": {"this_property": ["r²SCAN+rVV10 single point with electric field gradients, 2 runs (10 atoms): 41 s (9×9×9 k-mesh) and 63 s (1,470 k-points) on 16 vCPUs (Intel Xeon)."]}}